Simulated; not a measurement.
{"formula": "AcGaF6", "space_group": "R-3m", "property": "spin–orbit splittings at the band edges", "method": {"name": "r²SCAN with spin–orbit coupling", "program": "dft", "known_error": "In our tests on 11 semiconductors with no atom heavier than tellurium, r²SCAN's split-off energies were typically 5% under the measured ones (in Carrier and Wei, arXiv:cond-mat/0403409), while its gaps are usually too narrow, and its spin splittings have had only one test against measurement (Sakano et al., arXiv:1205.3005)."}, "notes": ["The bands, and so the gap, were made self-consistent with spin–orbit coupling, with no atom moved.", "The crystal has an inversion, which with time reversal keeps every level twofold, so no band's spins are split.", "The remaining notes are on the crystal's structure and ground state.", "The gap of a halide in r²SCAN is typically 25 to 35% too narrow, by our tests."], "structure": {"cell": {"a": 7.144, "c": 6.942}, "sites": [["Ga", "3a", 0, 0, 0], ["Ac", "3b", 0, 0, 0.5], ["F", "18h", 0.1192, 0.8808, 0.1689]], "relaxed_in": "r²SCAN", "starting_structure": "a calculated one from the Open Quantum Materials Database"}, "values": {"r²SCAN_gap_without_the_coupling_eV": 7.17, "r²SCAN_gap_with_the_coupling_eV": 7.18, "valence_top_at": "Γ", "conduction_bottom_at": "Γ", "valence_spin_splitting_meV": 0, "valence_spin_splitting_coefficient_α_eV_Å": 0, "conduction_spin_splitting_meV": 0, "conduction_spin_splitting_coefficient_α_eV_Å": 0}, "ground_state": {"method": "r²SCAN", "program": "dft", "energy_above_hull_meV_per_atom": 1, "magnetic_order": "none"}, "notes_on_the_results": {"notes": ["Without the coupling, neither edge is a threefold level that lies clear of the other bands, so no split-off energy is given."]}, "run_times": {"this_property": ["r²SCAN+SOC single point with band energies (8 atoms, 100 k-points, with a search for the band edges over many further k-points): 40 s on 16 vCPUs (Intel Xeon)."]}}